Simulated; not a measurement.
{"formula": "SiO2", "space_group": "C222_1", "property": "Seebeck coefficient against doping and temperature", "of": {"carriers": "holes"}, "method": {"name": "Boltzmann equation at a constant relaxation time, on r²SCAN's bands with spin–orbit coupling", "program": "The DFT code and BoltzTraP2 26.3.1", "known_error": "In our only tests with gaps over 1 eV in r²SCAN, on three oxides and TiCoSb, whose gaps reach 2.2 eV, it fell short of all 14 measured coefficients, typically by a third. Our checks add no k-points between the lines that a note describes, so a value can occasionally be off by several times what they show, above all where many bands cross near an edge, as in a supercell."}, "notes": ["Each mass is that of one parabolic band with as many holes and the same conductivity or Seebeck coefficient.", "While one sign of carrier conducts, the coefficient depends on how the relaxation time changes with energy, and not on its length. The second set of values has scattering in proportion to the density of states, which in doped crystals missed measurements by more, nearly always falling short, and sometimes had the wrong sign.", "Doping only moves the Fermi level in the static crystal's bands, which is crude at 10²¹ per cm³. Phonon drag and polarons are left out, and whether the crystal can be so doped or so heated isn't calculated.", "The remaining notes are on the crystal's structure and ground state.", "The gap in r²SCAN is typically 20 to 30% too narrow, by our tests."], "caution": "Some of these results are doubtful; see the notes after them.", "values": {"net_doping_per_cm3": [1e+18, 1e+19, 1e+20, 1e+21], "seebeck_coefficient_microvolt_per_K": {"300 K": [699, 500, 302, 113], "600 K": [773, 575, 377, 186], "900 K": [818, 619, 421, 227]}, "seebeck_coefficient_with_scattering_by_density_of_states_microvolt_per_K": {"300 K": [684, 485, 286, 85], "600 K": [737, 538, 340, 143], "900 K": [778, 579, 381, 186]}, "seebeck_coefficient_by_axis_microvolt_per_K": {"a": {"300 K": [689, 491, 292, 91], "600 K": [742, 544, 345, 148], "900 K": [790, 592, 394, 201]}, "b": {"300 K": [923, 724, 528, 344], "600 K": [999, 801, 600, 384], "900 K": [987, 789, 589, 381]}, "c": {"300 K": [702, 504, 306, 121], "600 K": [780, 582, 384, 193], "900 K": [819, 620, 422, 226]}}, "conductivity_over_relaxation_time_1e18_per_ohm_m_s": {"300 K": [0.01, 0.1, 1.0, 9.3], "600 K": [0.0084, 0.084, 0.84, 7.8], "900 K": [0.007, 0.07, 0.7, 6.6]}, "conductivity_over_relaxation_time_by_axis_1e18_per_ohm_m_s": {"a": {"300 K": [0.0096, 0.096, 0.95, 8.3], "600 K": [0.0068, 0.068, 0.67, 5.6], "900 K": [0.0049, 0.049, 0.48, 4.2]}, "b": {"300 K": [5.5e-05, 0.00055, 0.0058, 0.11], "600 K": [0.00034, 0.0034, 0.035, 0.47], "900 K": [0.00072, 0.0072, 0.073, 0.83]}, "c": {"300 K": [0.021, 0.21, 2.1, 20], "600 K": [0.018, 0.18, 1.8, 17], "900 K": [0.015, 0.15, 1.5, 15]}}, "fermi_level_below_the_valence_band_top_eV": {"300 K": [-0.16, -0.1, -0.04, 0.05], "600 K": [-0.36, -0.24, -0.12, 0.02], "900 K": [-0.59, -0.41, -0.23, -0.04]}, "conductivity_mass_in_electron_masses": {"300 K": [2.8, 2.8, 2.8, 3.0], "600 K": [3.3, 3.3, 3.4, 3.6], "900 K": [4.0, 4.0, 4.0, 4.3]}, "seebeck_mass_in_electron_masses": {"300 K": [4.9, 4.9, 4.8, 4.2], "600 K": [4.4, 4.4, 4.3, 4.2], "900 K": [4.1, 4.1, 4.1, 4.0]}, "highest_power_factor_over_relaxation_time_1e10_W_per_m_K2_s": {"300 K": 13, "600 K": 27, "900 K": 34}, "doping_at_that_power_factor_per_cm3": {"300 K": 5e+20, "600 K": 1e+21, "900 K": 1e+21}, "seebeck_coefficient_at_that_power_factor_microvolt_per_K": {"300 K": 172, "600 K": 186, "900 K": 227}, "gap_of_these_bands_eV": 6.33}, "structure": {"cell": {"a": 4.933, "b": 8.82, "c": 8.209}, "sites": [["Si", "8c", 0.0906, 0.1639, 0.4372], ["O", "4a", 0.809, 0, 0], ["O", "4b", 0, 0.1542, 0.25], ["O", "8c", 0.161, 0.2181, 0.9515]], "relaxed_in": "r²SCAN", "starting_structure": "a calculated one from the Materials Project"}, "ground_state": {"method": "r²SCAN", "program": "dft", "energy_above_hull_meV_per_atom": 9, "magnetic_order": "none"}, "notes_on_the_results": {"notes": ["The bands have a gap of 6.33 eV, against a gap of 6.33 eV without spin–orbit coupling.", "Within 0.3 eV of their top, the valence bands have maxima at the zone-boundary point k = (0, 1, 0) (one valley) and at Γ (one valley, 0.14 eV lower). Here k is in the reciprocal axes of the conventional cell. Valleys with a barrier of under 15 meV between them count as one. Where two bands cross, the interpolation can make the crossing look like a valley.", "The sums count the calculated bands' states within 1.2 eV of the band edges, with BoltzTraP2's limit on the Fermi function's argument (fd._FD_XMAX) set to 60. For the second set, our script finds the mean squared velocity at each energy in bins of 0.005 meV, on up to eight randomly shifted k-meshes.", "BoltzTraP2 interpolated the bands from 853 k-points that symmetry leaves distinct, and misses further points near the edges by about 1 meV. The crystal's lattice planes lie up to 8.2 Å apart, so each k-point near a band edge was put on a line of 16 across the zone, at right angles to those planes. As a check, the sums were repeated with lines of half as many, and with a Fourier series that is smoother from one line to the next, each time with other random shifts. That changes the given tables of Seebeck coefficients and conductivities by 3% or less, with a coefficient's size taken as at least 86 μV/K and at most 500.", "The values without an axis are for grains of all orientations side by side. It can conduct under 5% as well along b as it does at best, so the coefficient there is of little use.", "The highest power factor is sought among the dopings of 10¹⁷ to 10²¹ per cm³ that give the coefficient the carriers' own sign, and leave the Fermi level within 0.5 eV of the gap. At 600 and 900 K it is still rising at one of those limits.", "The remaining notes are on the crystal's structure and ground state.", "The crystal's relaxation began in space group P2_1 with 12 atoms in the primitive cell, and ended within 0.03 Å of the higher symmetry of space group C222_1.", "The crystal lies 9 meV per atom above another structure of this formula, a measured one (COD 9005017) in space group P3_221."]}, "run_times": {"this_property": ["r²SCAN+SOC single point with band energies, 3 runs (12 atoms, 48 k-points): from 9 s (bands at 5 k-points) to 38 s (bands at 221 k-points) on 16 vCPUs (AMD EPYC), summing to 67 s.", "r²SCAN+SOC single point with band energies, 3 runs (12 atoms, 48 k-points, bands at 193 k-points): 27 to 75 s each on 16 vCPUs (Intel Xeon), summing to 2.4 min.", "BoltzTraP2, band interpolation and Boltzmann transport, 3 runs (12 atoms, 16 bands): from 34 s (451 irreducible k-points) to 51 s (853 irreducible k-points) on 4 vCPUs (AMD EPYC), summing to 2.1 min.", "BoltzTraP2, band interpolation and search for valleys (12 atoms, 16 bands, 280 irreducible k-points): 5 s on 4 vCPUs (Intel Xeon).", "Together these used 65 vCPU-minutes."]}}